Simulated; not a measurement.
{"material": "amorphous Si₆₉Ca₃₁ oxide", "family": "silicate glasses and oxynitrides", "design": {"base": "Si", "second": "Ca", "second_percent": 31, "third": null, "third_percent": 0, "fourth": null, "fourth_percent": 0, "nitrogen": 0}, "nominal_atomic_percent": {"Ca": 11.52, "O": 62.83, "Si": 25.65}, "method": "One cell of this glass, which learned potentials quenched from the melt and DFT then relaxed. One cell's values scatter about the glass's. Springs kept the hot anions from pairing. So fast a quench leaves more disorder than a real glass has, and the composition may really crystallise or unmix. VASP then calculated the cells in r²SCAN+rVV10 at one k-point, without spin. A cell counts as relaxed if no force is over 0.15 eV/Å. A learned potential proposes how the ions follow a strain or a field, and directions in which it slides are pinned. That can leave one cell's modulus a fifth too high. The moduli are Voigt's averages, an upper bound. Neighbours are counted within 1.32 times the cation's usual distance to its three nearest anions, and their means are over the cations. The mean bond length averages each kind of bond's median. The formation energy is from the elements' crystals and molecules, whose runs had their own cutoff and k-meshes, with no correction. The electrons' responses are plain r²SCAN's. The spectrum is of independent electrons on a finer mesh, with the empty bands raised by HSE06's shift. Tauc's line is fitted where α is 30,000 to 200,000 per cm, and no gap is given where it ends well below the cells' lowest transitions. The index is at 633 nm, from ε∞ in a finite field, with that spectrum's dispersion.", "check_against_measurements": {"summary": "Against measurements on dense films and bulk glasses of oxides and oxynitrides, this method's mean error, and its root-mean-square error in a change, were: density 1% low and 5% (45 cases); Young's modulus 18% low and 21% (29 cases); index 1% high and 3% (34 cases); dielectric constant κ 3% low and 37% (76 cases); Tauc gap 13% low and 23% (31 cases, and 1 with no value). Over amorphous materials of all sorts, they were 1% high and 2% for 50 bond lengths, and 1% high and 13% for 53 coordination numbers. No formation energy or thermal conductivity was compared.", "properties": {"density": {"bar": "met", "least_change_taken_as_resolved": "12%"}, "Young's modulus": {"bar": "missed, with an error in a change of 21% (23% among films), against a bar of 11% and 64% for predicting no change", "least_change_taken_as_resolved": "26%"}, "refractive index": {"bar": "missed, with an error in a change of 4.1% among films, against a bar of 3.5% and 19% for predicting no change", "least_change_taken_as_resolved": "7%"}, "dielectric constant κ": {"bar": "missed, with an error in a change of 37% (45% among films), against a bar of 15% and 90% for predicting no change", "least_change_taken_as_resolved": "45%"}, "Tauc gap": {"bar": "missed, with an error in a change of 23%, against a bar of 9% and 39% for predicting no change", "least_change_taken_as_resolved": "26%"}, "mean bond length": {"bar": "missed, with an error in a change of 2.7% among films, against a bar of 2% and 22% for predicting no change", "least_change_taken_as_resolved": "4%"}, "mean coordination number": {"bar": "missed, with an error in a change of 13% (15% among films), against a bar of 10% and 69% for predicting no change", "least_change_taken_as_resolved": "17%"}}}, "atoms_in_the_cell": {"Ca": 12, "O": 64, "Si": 26}, "density_g_per_cm3": 2.544, "youngs_modulus_gpa": 72.903, "mean_coordination": 4.553, "mean_bond_length_angstrom": 1.917, "formation_energy_ev_per_atom": -3.113, "static_dielectric_constant": 6.273, "refractive_index": 1.562, "tauc_gap_ev": 6.691, "bulk_modulus_gpa": 47.995, "shear_modulus_gpa": 29.235, "electronic_dielectric_constant": 2.406, "hse06_gap_between_levels_at_gamma_ev": 5.71, "failures": [], "structure_from_the_learned_potential": {"cubic_cell_side_angstrom": 11.372, "positions_angstrom": {"Ca": [[2.074, 9.589, 9.078], [2.727, 4.247, 5.654], [10.652, 5.33, 11.066], [2.492, 6.071, 8.765], [0.64, 5.562, 2.993], [1.274, 10.977, 1.453], [4.523, 5.517, 2.582], [9.209, 0.416, 1.739], [9.934, 3.617, 5.311], [5.235, 6.675, 10.949], [9.4, 8.19, 1.763], [8.058, 6.379, 8.044]], "O": [[0.024, 4.009, 1.492], [6.278, 5.382, 1.179], [8.046, 6.767, 5.325], [6.856, 10.947, 6.113], [1.402, 6.75, 10.697], [11.057, 1.26, 1.117], [3.935, 3.572, 1.067], [1.618, 9.432, 4.942], [9.865, 11.141, 9.572], [10.618, 10.157, 5.664], [2.545, 6.798, 3.025], [8.832, 4.289, 7.322], [2.124, 0.071, 10.718], [0.062, 2.251, 6.789], [1.363, 2.714, 11.054], [3.358, 3.832, 3.512], [1.427, 10.668, 7.303], [6.438, 2.739, 3.102], [5.801, 7.294, 7.062], [6.298, 0.09, 3.565], [0.846, 3.282, 4.657], [2.07, 8.724, 1.123], [1.609, 1.798, 8.742], [6.627, 7.586, 9.409], [8.592, 10.571, 4.046], [8.434, 3.808, 10.002], [3.989, 7.837, 9.116], [9.021, 2.29, 3.606], [5.399, 9.671, 8.012], [8.046, 1.268, 10.704], [5.519, 6.573, 4.582], [3.983, 8.462, 5.605], [4.85, 0.711, 7.397], [9.945, 7.443, 6.821], [0.905, 7.778, 8.185], [0.194, 9.244, 10.912], [6.637, 8.935, 4.479], [1.585, 4.258, 7.675], [3.61, 5.99, 6.477], [7.429, 7.18, 2.765], [4.176, 4.844, 10.139], [9.828, 8.219, 4.177], [11.302, 7.174, 1.384], [9.099, 9.77, 0.252], [4.249, 1.427, 2.641], [10.729, 10.21, 2.778], [5.072, 1.874, 5.126], [10.149, 6.183, 9.049], [3.477, 9.371, 3.143], [0.881, 0.523, 4.912], [4.446, 7.53, 1.446], [3.74, 11.007, 5.211], [3.758, 2.134, 10.231], [2.693, 1.942, 6.101], [9.829, 8.676, 9.077], [8.187, 2.889, 1.166], [10.809, 3.431, 9.047], [8.875, 1.858, 8.269], [1.877, 2.052, 2.085], [7.244, 11.298, 8.646], [6.045, 3.046, 10.888], [10.516, 5.758, 4.754], [8.826, 6.193, 0.82], [8.117, 4.739, 3.009]], "Si": [[10.727, 7.493, 8.321], [0.824, 10.526, 5.874], [0.901, 7.878, 0.308], [4.03, 0.999, 6.023], [3.149, 8.049, 2.198], [5.441, 8.117, 8.476], [3.21, 9.547, 4.727], [10.068, 9.853, 4.186], [6.101, 11.025, 7.557], [9.699, 7.006, 5.288], [0.606, 2.571, 1.118], [1.098, 1.973, 5.534], [7.605, 2.813, 11.025], [8.544, 0.645, 9.273], [2.222, 1.585, 10.219], [10.03, 9.684, 10.325], [6.935, 7.361, 4.295], [7.986, 3.142, 2.774], [7.664, 5.796, 1.813], [4.453, 3.453, 10.855], [4.64, 7.039, 5.946], [7.074, 10.481, 4.599], [0.731, 2.996, 8.128], [5.529, 1.521, 3.614], [9.237, 3.414, 8.586], [3.322, 2.743, 2.342]]}}, "structure_relaxed_by_dft": {"cubic_cell_side_angstrom": 11.341, "positions_angstrom": {"Ca": [[2.095, 9.577, 9.063], [2.682, 4.274, 5.629], [10.63, 5.303, 11.026], [2.5, 6.045, 8.754], [0.631, 5.542, 2.975], [1.269, 10.943, 1.482], [4.512, 5.495, 2.587], [9.16, 0.409, 1.727], [9.884, 3.6, 5.263], [5.246, 6.678, 10.939], [9.368, 8.172, 1.756], [8.032, 6.386, 7.995]], "O": [[11.318, 3.993, 1.492], [6.266, 5.349, 1.183], [8.038, 6.736, 5.333], [6.858, 10.94, 6.092], [1.392, 6.684, 10.687], [11.008, 1.238, 1.1], [3.902, 3.571, 1.06], [1.598, 9.373, 4.983], [9.871, 11.125, 9.536], [10.567, 10.157, 5.658], [2.545, 6.78, 3.021], [8.803, 4.297, 7.272], [2.101, 0.075, 10.708], [0.051, 2.236, 6.745], [1.334, 2.723, 11.021], [3.341, 3.822, 3.511], [1.41, 10.67, 7.308], [6.415, 2.712, 3.05], [5.804, 7.276, 7.06], [6.261, 0.061, 3.535], [0.82, 3.269, 4.605], [2.079, 8.69, 1.101], [1.588, 1.786, 8.711], [6.636, 7.594, 9.402], [8.563, 10.531, 4.004], [8.393, 3.817, 9.952], [3.992, 7.823, 9.114], [8.988, 2.24, 3.586], [5.381, 9.656, 7.972], [8.047, 1.276, 10.67], [5.514, 6.527, 4.588], [3.978, 8.425, 5.586], [4.851, 0.737, 7.386], [9.958, 7.435, 6.795], [0.925, 7.771, 8.19], [0.192, 9.196, 10.883], [6.618, 8.898, 4.5], [1.565, 4.251, 7.642], [3.612, 5.963, 6.504], [7.419, 7.15, 2.769], [4.191, 4.848, 10.106], [9.805, 8.196, 4.165], [11.269, 7.157, 1.399], [9.073, 9.755, 0.245], [4.212, 1.41, 2.622], [10.718, 10.178, 2.765], [5.069, 1.863, 5.097], [10.12, 6.167, 9.021], [3.428, 9.372, 3.14], [0.901, 0.502, 4.876], [4.47, 7.528, 1.473], [3.725, 10.972, 5.224], [3.732, 2.141, 10.19], [2.682, 1.956, 6.068], [9.8, 8.662, 9.04], [8.191, 2.907, 1.149], [10.769, 3.422, 9.012], [8.839, 1.862, 8.224], [1.845, 2.051, 2.079], [7.239, 11.25, 8.634], [6.024, 3.018, 10.871], [10.503, 5.731, 4.733], [8.82, 6.157, 0.829], [8.099, 4.712, 3.028]], "Si": [[10.713, 7.479, 8.301], [0.809, 10.501, 5.88], [0.899, 7.839, 0.311], [4.021, 1.011, 6.009], [3.15, 8.038, 2.197], [5.441, 8.114, 8.467], [3.186, 9.517, 4.733], [10.044, 9.83, 4.171], [6.097, 11.011, 7.533], [9.69, 6.98, 5.273], [0.572, 2.56, 1.115], [1.093, 1.964, 5.486], [7.59, 2.816, 10.989], [8.539, 0.646, 9.239], [2.196, 1.587, 10.192], [10.013, 9.665, 10.291], [6.924, 7.329, 4.301], [7.967, 3.117, 2.758], [7.653, 5.766, 1.822], [4.441, 3.45, 10.827], [4.638, 7.008, 5.947], [7.051, 10.448, 4.579], [0.715, 2.981, 8.087], [5.504, 1.499, 3.581], [9.2, 3.42, 8.54], [3.293, 2.736, 2.336]]}}, "run_times": ["melt and quench on the learned potential PET-MAD-S 1.6 (with VASP's single points, to correct its pressure), 6 runs (100 to 102 atoms): 7,943 to 8,401 s each on 4 vCPUs (AMD EPYC).", "r²SCAN+rVV10 relaxation in VASP, 6 runs (100 to 102 atoms): 415 to 1,097 s each on 16 vCPUs (AMD EPYC, Intel Xeon).", "r²SCAN response to a field in VASP, 4 runs (100 to 102 atoms): 770 to 2,096 s each on 16 vCPUs (AMD EPYC, Intel Xeon).", "r²SCAN response to a field in VASP (again, by damped steps, as the Born charges had missed their sum rule), 2 runs (100 to 102 atoms): 2,697 to 2,838 s each on 16 vCPUs (AMD EPYC).", "r²SCAN+rVV10 force constants in VASP, 4 runs (100 to 102 atoms): 515 to 770 s each on 16 vCPUs (AMD EPYC).", "r²SCAN+rVV10 elastic constants in VASP, 6 runs (100 to 102 atoms): 848 to 1,138 s each on 16 vCPUs (AMD EPYC).", "HSE06 levels in VASP, 4 runs (100 to 102 atoms): 201 to 268 s each on 16 vCPUs (AMD EPYC, Intel Xeon).", "r²SCAN optical spectrum in VASP, 4 runs (100 to 102 atoms): 711 to 848 s each on 16 vCPUs (AMD EPYC)."]}